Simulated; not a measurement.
{"formula": "Pd(O2)F2", "space_group": "P-1", "property": "electronic permittivity and Born charges", "method": {"name": "HSE06 perturbation theory, with the ions held, on the structure from r²SCAN+rVV10", "program": "dft", "known_error": "In our tests of HSE06 on 19 crystals without moments, the electronic permittivity was typically 2% from the measured one, and at worst 35% too low."}, "notes": ["The indices and the reflectance, at normal incidence, hold well below the gap and above the vibrations, and the polarisability is by Clausius and Mossotti's relation. A single permittivity is a mean over directions, and the single index and the reflectance follow from the mean electronic permittivity. The principal indices are listed lowest first, and the birefringence is their spread.", "Tensors have x along a and y in the plane of a and b, and a Born tensor is that of the atom at its site's listed position, with a row for each direction of the field. An element's sites are numbered in the structure's order.", "The structure's stability wasn't tested in HSE06.", "The remaining notes are on the crystal's structure and ground state.", "In our tests on compounds of Rh, Ir, Pd, Pt or Au with oxygen or a halogen, the gap in r²SCAN+rVV10 was typically 30 to 50% narrower than HSE06's, which may itself be too wide."], "caution": "Some of these results are doubtful; see the notes after them.", "values": {"electronic_permittivity": 4.8, "refractive_index": 2.19, "principal_refractive_indices": [1.687, 1.962, 2.775], "birefringence": 1.088, "reflectance_below_the_gap": 0.139, "electronic_polarisability_Å3_per_formula_unit": 8.17, "electronic_permittivity_tensor": [[2.99, 0.14, -0.8], [0.14, 3.92, -0.5], [-0.8, -0.5, 7.49]], "born_charges_e": [{"site": "Pd", "mean": 2.85, "tensor": [[1.79, 0.72, -0.3], [0.81, 2.81, -0.15], [-0.16, 0.04, 3.94]]}, {"site": "O1", "mean": -0.03, "tensor": [[0.57, 0.43, -0.65], [-1.24, -0.62, 1.08], [0.02, 0.2, -0.03]]}, {"site": "O2", "mean": 0.06, "tensor": [[-0.49, -0.49, 0.57], [1.26, 0.67, -1.17], [0.17, -0.18, 0.01]]}, {"site": "F1", "mean": -1.33, "tensor": [[-0.81, -0.04, 0.23], [-0.35, -1.23, -0.67], [-0.76, -2.25, -1.94]]}, {"site": "F2", "mean": -1.55, "tensor": [[-1.06, -0.61, 0.15], [-0.49, -1.63, 0.9], [0.73, 2.19, -1.98]]}]}, "structure": {"cell": {"a": 4.662, "b": 5.379, "c": 5.635, "alpha": 69.4, "beta": 87.44, "gamma": 68.46}, "sites": [["Pd", "2i", 0.0191, 0.1865, 0.1576], ["O", "2i", 0.1835, 0.6844, 0.5704], ["O", "2i", 0.3113, 0.8507, 0.4297], ["F", "2i", 0.2237, 0.0444, 0.8658], ["F", "2i", 0.2573, 0.4346, 0.1363]], "relaxed_in": "r²SCAN+rVV10", "starting_structure": "a calculated one from the Alexandria database"}, "ground_state": {"method": "r²SCAN+rVV10", "program": "dft", "energy_above_hull_meV_per_atom": 38, "magnetic_order": "none"}, "notes_on_the_results": {"notes": ["Light that passes straight through the layers has indices of 1.928 and 2.774, which differ by 0.846.", "Where the gap without exact exchange is narrow or closed, as it is here, HSE06's electronic permittivity can be far off."]}, "run_times": {"this_property": ["HSE06 single point (10 atoms, 64 k-points): 15 s on 16 vCPUs (AMD EPYC).", "HSE06 DFPT permittivity and Born charges with their ground state (10 atoms, 64 k-points, further k-points of its own for the field's response): 1.7 min on 16 vCPUs (AMD EPYC).", "Together these used 31 vCPU-minutes."]}}